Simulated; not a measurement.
{"formula": "TlI", "space_group": "Pm-3m", "property": "effective masses", "method": {"name": "r²SCAN+rVV10 without spin–orbit coupling or phonons, as the bare bands' conductivity masses, averaged over each edge's carriers at 300 K", "program": "The DFT code and BoltzTraP2 26.3.1", "known_error": "Without spin–orbit coupling, masses in compounds of Tl, Pb, Bi, Po or At can be far off, and in our tests on two lead chalcogenides were about four times the measured ones or more."}, "notes": ["The distance to the next band is the least at one k-point, among the states within 0.1 eV of the edge.", "Spin–orbit coupling on its heavy atoms can change the masses markedly.", "Coordinates of k are in the reciprocal axes of the conventional cell.", "The remaining notes are on the crystal's structure and ground state.", "A real form can lie above another if it is made at high pressure or temperature. DFT can also misrank two forms, as r²SCAN puts rutile above anatase, and hcp Co above bcc.", "Without spin–orbit coupling, the gap in r²SCAN+rVV10 of a halide of Tl or Pb is typically about 10% too narrow.", "With spin–orbit coupling a gap in r²SCAN+rVV10 is usually too narrow, so it needn't be nearer the real one than the gap without."], "caution": "Some of these results are doubtful; see the notes after them.", "structure": {"cell": {"a": 4.186}, "sites": [["Tl", "1a", 0, 0, 0], ["I", "1b", 0.5, 0.5, 0.5]], "relaxed_in": "r²SCAN+rVV10", "starting_structure": "a calculated one from the Materials Project"}, "values": {"electron_mass_mₑ": 0.35, "electron_density_of_states_mass_mₑ": 0.84, "effective_density_of_conduction_states_at_300_K_per_cm3": 1.9e+19, "conduction_bottom_at": "R", "distance_to_the_next_conduction_band_eV": 0.0, "hole_mass_mₑ": 0.57, "hole_density_of_states_mass_mₑ": 3.4, "effective_density_of_valence_states_at_300_K_per_cm3": 1.6e+20, "valence_top_at": "near k = (0.17, 0.17, 0.17)", "distance_to_the_next_valence_band_eV": 0.34}, "ground_state": {"method": "r²SCAN+rVV10", "program": "dft", "energy_above_hull_meV_per_atom": 9, "magnetic_order": "none"}, "notes_on_the_results": {"notes": ["Three bands meet at the conduction bottom.", "HSE06 puts the valence top at X, so the holes' masses may differ from these.", "The remaining notes are on the crystal's structure and ground state.", "The crystal lies 9 meV per atom above another structure of this formula, a measured one (COD 9008981) in space group Cmcm."]}, "run_times": {"this_property": ["r²SCAN+rVV10 single point with band energies, 6 runs (2 atoms, 128 k-points): from 5 s (bands at 40 k-points) to 10 s (bands at 320 k-points) on 4 vCPUs (AMD EPYC), summing to 42 s.", "BoltzTraP2, band interpolation and Boltzmann transport (2 atoms, 6 bands, 679 irreducible k-points): 38 s on 4 vCPUs (AMD EPYC).", "Together these used 5.3 vCPU-minutes."]}}